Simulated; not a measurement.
{"formula": "ZrPt", "space_group": "Cmcm", "property": "an error bar on a formation energy", "method": {"name": "BEEF-vdW's ensemble, starting from the crystal as relaxed in r²SCAN", "program": "VASP 6.6.1", "settings": {"compare": "elements"}, "run_in": "BEEF-vdW", "as_run": ["Energies in BEEF-vdW, by VASP. Each spread is one standard deviation over its ensemble of functionals, with the structures and densities held.", "The crystal was relaxed again in BEEF-vdW, without spin, as its ground state had no moments, and its volume grew by 2.1%."], "by_quantity": ["formation energy: BEEF-vdW, with its ensemble's spread"], "in_general": "The crystal, its elements and competing phases are relaxed in BEEF-vdW, which has an ensemble of variants (Wellendorff et al., 2012). All variants are GGAs with the same dispersion, so their spread misses shared errors. Of our 124 nonmagnetic compounds, 65% had a measured enthalpy within one spread. BEEF-vdW's formation enthalpies averaged 0.18 eV per atom too shallow for insulators, 0.12 for carbides, nitrides and borides, and about right for intermetallics. VASP gives the energies, their parts, forces and stresses, and ASE makes the ensemble's members from the parts. Our own scripts step the structures to their minima, take differences between phases, and work out the members' spread and shares."}, "notes": ["Energies in BEEF-vdW, by VASP. Each spread is one standard deviation over its ensemble of functionals, with the structures and densities held.", "It wasn't set against any competing phase."], "structure": {"cell": {"a": 3.441, "b": 10.397, "c": 4.28}, "sites": [["Zr", "4c", 0, 0.1411, 0.25], ["Pt", "4c", 0, 0.4077, 0.25]], "relaxed_in": "r²SCAN", "starting_structure": "a calculated one from the Materials Project"}, "values": {"formation_energy_in_BEEF-vdW_in_eV_per_atom": -1.054, "spread_of_the_formation_energy_over_BEEF-vdW's_ensemble_in_eV_per_atom": 0.176}, "notes_on_the_results": {"notes": ["The crystal was relaxed again in BEEF-vdW, without spin, as its ground state had no moments, and its volume grew by 2.1%.", "Formation energy: −1.054 eV per atom, with a spread of 0.176, from hcp Zr (space group P6_3/mmc) and fcc Pt (space group Fm-3m, ferromagnetic in BEEF-vdW, unlike the real metal)."], "on_the_method": {"uncertainty_of_the_calculation": {"formation energy": "0.18 eV per atom"}}}, "run_times": {"this_calculation": ["VASP, BEEF-vdW single point (4 atoms, 72 k-points, light settings): 12 s on 16 vCPUs (Intel Xeon).", "The learned potential PET-OMat, finite-difference Hessian to precondition DFT's relaxation, 2 runs (4 atoms): 9 s each on 4 vCPUs (AMD EPYC).", "VASP, BEEF-vdW relaxation, 2 runs (4 atoms): 77 s (240 k-points, 4 steps) and 6.9 min (1,440 k-points, 3 steps) on 16 vCPUs.", "VASP, BEEF-vdW single point with its error ensemble, 3 runs: from 27 s (2 atoms, 3,179 k-points) to 2.4 min (4 atoms, 1,440 k-points) on 16 vCPUs, summing to 3.3 min.", "Together these used 3.1 vCPU-hours."]}}